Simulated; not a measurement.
{"formula": "AuZn", "space_group": "Pm-3m", "property": "optical response and colour of a metal", "method": {"name": "r²SCAN", "program": "dft", "known_error": "In our tests on 21 metals, its reflectance near 633 nm missed the measured one by 4 percentage points in the median, but by 19 to 28 in copper, TiN and AuAl₂, and in an earlier test by 38 in VN."}, "notes": ["The spectrum is that of independent particles, without local fields or spin–orbit coupling. The free electrons' damping isn't calculated, but taken as 0.1 eV. The transitions between bands are smeared by 0.1 eV, and their lifetimes, which would smooth peaks and dips, are left out.", "A reflectance is a flat surface's at normal incidence, and the colour is that of its mirror reflection in daylight. They and ε are means over polarisations. The film is free-standing and has that mean ε, and the sunlight is AM1.5G. The sphere is far smaller than the wavelength, and a value for a range is a mean over photon energy. The dip is the lowest clear local minimum from 390 to 750 nm, and its place is only rough.", "r²SCAN puts the filled d bands of Au too high, so any transitions from them begin too low, in a true metal by some tenths of an eV.", "The lowest plasmon is taken as the first energy at which ε₁ rises through zero with an ε₂ under 2, or under 5 if that zero is sharp.", "The remaining notes are on the crystal's structure and ground state.", "A real form can lie above another if it is made at high pressure or temperature. DFT can also misrank two forms, as r²SCAN puts rutile above anatase, and hcp Co above bcc."], "values": {"unscreened_plasma_energy_of_free_electrons_eV": 9.66, "lowest_plasmon_eV": null, "interband_onset_eV": null, "reflectance_percent": {"450 nm": 65, "550 nm": 65, "633 nm": 69, "650 nm": 73}, "permittivity_at_633_nm": {"ε1": -11, "ε2": 11}, "dip_in_reflectance": {"wavelength_nm": 580, "reflectance_percent": 65}, "interband_ε2": {"0.5 eV": 8.7, "0.75 eV": 17, "1 eV": 12, "1.25 eV": 5.4, "1.5 eV": 4.5, "2 eV": 11, "3 eV": 11, "5 eV": 3.6}, "plasmonic_quality_−ε1/ε2_at_633_nm": 1.0, "colour_CIELAB": {"L*": 85, "a*": 2, "b*": 0, "C*": 2}, "sunlight_absorbed_by_an_opaque_piece_percent": 18, "daylight_through_a_10_nm_film_percent": 28, "absorption_of_a_small_sphere_in_water_um2_per_um3": {"400 to 700 nm": 15, "700 to 1350 nm": 1.3}, "mean_interband_ε2_from_800_to_2500_nm": 10}, "structure": {"cell": {"a": 3.148}, "sites": [["Au", "1a", 0, 0, 0], ["Zn", "1b", 0.5, 0.5, 0.5]], "relaxed_in": "r²SCAN", "starting_structure": "a measured one from the Crystallography Open Database"}, "ground_state": {"method": "r²SCAN", "program": "dft", "energy_above_hull_meV_per_atom": 10, "magnetic_order": "none"}, "notes_on_the_results": {"notes": ["The DFT code found the electrons' ground state again for the spectrum, with its own PAW datasets, at the structure that an earlier build had relaxed. The spectrum's ε₁ includes, at each photon energy, the part from the empty bands above those that are summed, and from the atoms' cores where their datasets allow that.", "The mean ε₁ first rises through zero at 6.19 eV, but with an ε₂ of 3.3 that is too damped to count as a plasmon. With such a loss a zero counts only if its width is under a fifth of its energy, and this one's is more than that energy. The mean ε has no plasmon up to 22 eV.", "Up to 8 eV, the mean ε₂ of the transitions between bands has local peaks of 21 at 0.8 eV and 13 at 2.3 eV. It is already over 1 at 0.3 eV, the lowest energy that is looked at, so no onset is given.", "Between 0.5 and 5 eV, a small sphere of it in water absorbs with its most prominent peak at 4.20 eV, where its cross-section for each volume is 128 μm² per μm³ and ε is −3.3 + 3.5i. The sphere's plasmon needs ε₁ near −3.5 and a small ε₂.", "The remaining notes are on the crystal's structure and ground state.", "The crystal lies 10 meV per atom above another structure of this formula, one built by analogy with a form of AuBe, in space group P2_13."]}, "run_times": {"this_property": ["r²SCAN single point with independent-particle optics (2 atoms, 2,048 k-points, 11 empty bands, k·p interpolation between the k-points): 77 s on 16 vCPUs (Intel Xeon)."]}}